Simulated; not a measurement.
{"formula": "KAgCuBr5", "space_group": "C2/c", "property": "band gap", "method": {"name": "HSE06, without phonons or spin–orbit coupling", "program": "dft", "known_error": "In our tests on 44 magnetic insulators of 3d metals, HSE06 missed the measured gap, mostly an edge of absorption, by 0.7 eV on average, and was usually too wide."}, "notes": ["Whether the gap is direct is judged in the zone of the magnetic cell, which is twice as large as the crystal's primitive cell and folds its bands.", "HSE06 can hold up moments and open a false gap in a compound of more than divalent copper that is really a metal.", "The remaining notes are on the crystal's structure and ground state.", "r²SCAN binds monovalent Cu in halides too weakly against divalent Cu and the metal, by 0.3 to 0.5 eV for each Cu atom in our tests against measurement. So it makes the real CuCl, CuBr and CuI unstable, and halides with less Cu too stable.", "Without a U, r²SCAN+rVV10 can turn an insulating oxide or halide with moments into a metal.", "r²SCAN+rVV10 can give a metal moments that are too large, or that the real one lacks, and can choose the wrong order."], "structure": {"cell": {"a": 8.102, "b": 13.143, "c": 9.458, "beta": 111.57}, "sites": [["K", "4e", 0, 0.3303, 0.25], ["Ag", "4a", 0, 0, 0], ["Cu", "4e", 0, 0.6611, 0.25], ["Br", "4e", 0, 0.0786, 0.25], ["Br", "8f", 0.0701, 0.2238, 0.5891], ["Br", "8f", 0.1656, 0.4575, 0.9416]], "relaxed_in": "r²SCAN+rVV10", "starting_structure": "a calculated one from the Alexandria database"}, "values": {"band_gap_eV": 0.71, "gap_type": "indirect", "least_direct_gap_eV": 0.78, "sizes_of_the_largest_moments_within_atomic_spheres_μB": {"Cu": 0.55, "Ag": 0.23}}, "ground_state": {"method": "r²SCAN+rVV10", "program": "dft", "energy_above_hull_meV_per_atom": 61, "band_gap_eV": 0.0, "magnetic_order": "antiferromagnetic"}, "notes_on_the_results": {"notes": ["The structure was relaxed as a metal's, since r²SCAN+rVV10 leaves it no gap."]}, "run_times": {"this_property": ["HSE06 single point with band energies, 3 runs (32 atoms, 4 k-points, spin-polarised): from 98 s to 1.8 min (both of those: bands at 10 k-points) on 32 vCPUs (Intel Xeon), summing to 5.0 min.", "PBEsol+U single point, 2 runs (32 atoms, 4 k-points, spin-polarised): 17 to 18 s each on 4 vCPUs (Intel Xeon).", "PBEsol+U search for the lowest filling of the orbitals (32 atoms, 4 k-points, spin-polarised, light settings): 27 s on 4 vCPUs (Intel Xeon).", "Together these used 2.8 vCPU-hours."]}}